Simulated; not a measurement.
{"formula": "YInSeS", "space_group": "P-6m2", "property": "second-order optical susceptibility", "method": {"name": "r²SCAN perturbation theory to third order, for the electrons at low frequency with the ions held, on the structure from r²SCAN+rVV10", "program": "The DFT code, with our own scripts for the figures over directions", "known_error": "In our tests on CdTe, ZnGeP₂, GaAs and ZnO, whose gaps in r²SCAN are under 1.5 eV, the largest entries were 1.2, 1.2, 1.35 and 3.2 times those measured with infrared light (ZnO's by Zu et al., arXiv:2304.14532), and a smaller entry was far rougher."}, "notes": ["The response has local fields but no excitons, and keeps r²SCAN's own gap, which is about 1.0 eV on its k-mesh, though a mesh can miss the band edges.", "d is half of χ⁽²⁾, in Voigt's notation with x along a and z along c. Symmetry, and Kleinman's at low frequency, gives the entries that aren't listed, and all change sign in the inverted crystal.", "A powder's d is Kurtz and Perry's root mean square over orientations, which ignores phase matching. The largest d is a size, without its sign.", "Miller's ratio is the powder's d over the cube of the mean linear susceptibility.", "A direction in square brackets is a lattice vector's."], "caution": "The crystal's structure or ground state is in some doubt; see the notes after the results.", "values": {"powder_d_pm_per_V": 6.95, "largest_d_with_pump_and_harmonic_polarised_alike_pm_per_V": 10.1, "light_polarised_for_that_d": "along [1 −1 0]", "d_pm_per_V": {"d22": 10.1}, "refractive_indices_for_light_polarised": {"across c": 2.799, "along c": 2.972}, "miller_ratio_pm_per_V": 0.019}, "structure": {"cell": {"a": 4.017, "c": 15.207}, "sites": [["Y", "2g", 0, 0, 0.2426], ["In", "1c", "1/3", "2/3", 0], ["In", "1f", "2/3", "1/3", 0.5], ["Se", "2h", "1/3", "2/3", 0.3517], ["S", "2i", "2/3", "1/3", 0.1453]], "relaxed_in": "r²SCAN+rVV10", "starting_structure": "a calculated one from the Open Quantum Materials Database"}, "ground_state": {"method": "r²SCAN+rVV10", "program": "dft", "energy_above_hull_meV_per_atom": 73, "magnetic_order": "none"}, "notes_on_the_results": {"notes": ["The remaining notes are on the crystal's structure and ground state.", "At its size, the gap in r²SCAN+rVV10 is typically 20 to 40% too narrow, by our tests, and can be under half the real one."]}, "run_times": {"this_property": ["r²SCAN DFPT Raman tensors and χ⁽²⁾ with their ground state (8 atoms, 72 k-points, 300-point k-mesh for the density and further k-points of its own for the field's response): 3.2 min on 16 vCPUs (Intel Xeon)."]}}